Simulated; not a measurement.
{"formula": "Zn2AlCr3Se8", "space_group": "R-3m", "property": "effective masses", "method": {"name": "r²SCAN without spin–orbit coupling or phonons, as the bare bands' conductivity masses, averaged over each edge's carriers at 300 K", "program": "The DFT code and BoltzTraP2 26.3.1", "known_error": "We have no test on magnets, whose masses depend strongly on the functional."}, "notes": ["A carrier's mass is the harmonic mean over directions.", "The distance to the next band is the least at one k-point, among the states within 0.1 eV of the edge.", "Spin–orbit coupling splits a degenerate valence top, and can make the holes' density-of-states mass lighter.", "The moments are held in their order, which a real crystal may have lost at 300 K. Another order, even of nearly the same energy, can halve or double a heavy mass.", "The remaining notes are on the crystal's structure and ground state.", "r²SCAN can choose the wrong magnetic order, or give one to a crystal that really has none."], "caution": "The crystal's structure or ground state is in some doubt; see the notes after the results.", "structure": {"cell": {"a": 7.462, "c": 18.253}, "sites": [["Zn", "6c", 0, 0, 0.3758], ["Al", "3a", 0, 0, 0], ["Cr", "9d", 0.5, 0, 0.5], ["Se", "6c", 0, 0, 0.2409], ["Se", "18h", 0.1542, 0.8458, 0.0866]], "relaxed_in": "r²SCAN", "starting_structure": "a calculated one, made by putting other elements into a structure from the Materials Project or the Crystallography Open Database and relaxing it with the learned potential PET-OMat"}, "values": {"electron_mass_mₑ": 1.2, "electron_masses_by_direction_mₑ": {"in the ab plane": 0.86, "along c": 7.6}, "electron_density_of_states_mass_mₑ": 3.6, "effective_density_of_conduction_states_at_300_K_per_cm3": 1.7e+20, "distance_to_the_next_conduction_band_of_its_spin_eV": 0.01, "hole_mass_mₑ": 0.99, "hole_masses_by_direction_mₑ": {"in the ab plane": 0.85, "along c": 1.5}, "hole_density_of_states_mass_mₑ": 1.7, "effective_density_of_valence_states_at_300_K_per_cm3": 5.8e+19, "distance_to_the_next_valence_band_of_its_spin_eV": 0.0}, "ground_state": {"method": "r²SCAN", "program": "dft", "energy_above_hull_meV_per_atom": 6, "magnetic_order": "antiferromagnetic"}, "notes_on_the_results": {"notes": ["Two bands of one spin meet at the valence top.", "The magnetic cell is twice as large as the crystal's primitive cell. That folds the bands, so the next band can be the same one, brought from another wavevector.", "The remaining notes are on the crystal's structure and ground state.", "Without a U, the gap in r²SCAN of a compound with moments on an open d shell can be several times too narrow."]}, "run_times": {"this_property": ["r²SCAN single point with band energies, 7 runs (28 atoms, 64 k-points, spin-polarised): from 13 s (bands at 1 k-point) to 10 min (bands at 256 k-points) on 16 vCPUs, summing to 21 min.", "BoltzTraP2, band interpolation and Boltzmann transport (28 atoms, 22 bands, 435 irreducible k-points): 10 s on 4 vCPUs (Intel Xeon).", "Together these used 5.7 vCPU-hours."]}}